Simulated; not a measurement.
{"fragment": "Al(N(CH3)2)(acac)", "formula": "AlC7H13NO2", "abbreviations": {"acac": "acetylacetonate, C5H7O2"}, "face": "θ-CuAl₂(101)", "about": "Part of a network of reactions for the thermal atomic layer deposition of CuAl2 on itself. The slab was cut from the crystal at rev-vdW-DF2's lattice (a = 6.044, c = 4.870 Å), and is 6.3 Å thick, with its lowest 42% of atoms held and Al and Cu outermost. In rev-vdW-DF2 its surface energy is 20% above that of the lowest face that was tried, (001), at chemical potentials midway between those of the film's equilibria with its two neighbouring solids. In rev-vdW-DF2's tests of this slab with Cl, CO and an adatom, a finer k-mesh than the energies' moved an energy of adsorption by up to 0.03 eV (2.5%), a wider cell (where the site was the same) by 0.01 eV (1.1%), and more held layers by 0.11 eV (10.4%), where the percentages are of those energies' mean size. By rev-vdW-DF2's static energies this ending would take up more Al even at the film's Al-poor limit, so a lone fragment here binds to a face that would probably be partly covered. The film is taken to be this form of the crystal, though it may grow in another, or be amorphous.", "method": "Plane-wave PAW DFT. rev-vdW-DF2 made the structures and vibrations, from starts that learned potentials proposed, and r²SCAN+rVV10, optB88-vdW and RPBE are single points on those structures. optB88-vdW is close kin to rev-vdW-DF2, so their agreement shows little, and RPBE has no dispersion, so it binds large fragments too weakly. A star marks what is adsorbed. Each fragment is alone in its cell on a clean face, where a film that grows is crowded and rough. Energies are electronic, with no zero-point energy unless they say so. The slab is Al64Cu32, with its lowest 40 atoms held, in a cell of 1.88 nm² by 25 Å, with a dipole correction. Its k-mesh is 2×2 shifted for structures and 2×2 shifted for energies, which are extrapolated from a Gaussian smearing of 0.2 eV. Each energy had a search for lower electronic states. rev-vdW-DF2's also tested for a magnet, and the other methods have spin only where it found one. Free molecules and solids were relaxed in rev-vdW-DF2 too, in cells and meshes of their own, and each method has one cutoff for them and the slab. Atoms count as bonded within 1.22 times the sum of their covalent radii plus 0.1 Å, and hollows of different stacking aren't told apart. Wavenumbers are with the slab held still, so by the reduced mass the stretch of a bond to one of its atoms is too low, by up to about half where that atom is much the lighter.", "search": "The learned potential PET-MAD relaxed 112 starts, which were made by docking it at random sites. It then tried 96 changes to the lowest. Another learned potential relaxed 144 more starts. DFT relaxed 4 of the proposed structures.", "known_errors": ["Against 9 binding energies of H, O and small molecules on Ru, Rh and Ir, derived from measurements, the mean absolute error was 0.33 eV (29% of the mean size) in rev-vdW-DF2, 0.49 (43%) in r²SCAN+rVV10, 0.33 (29%) in optB88-vdW and 0.29 (25%) in RPBE. In rev-vdW-DF2, all of them were too strong. RPBE's error is mostly that of NH₃ and two alkanes, which it binds too weakly or not at all. In rev-vdW-DF2, 7 differences between them of over 0.2 eV (0.61 on average) were 25% off, and 100% had the right sign. So rev-vdW-DF2 missed our pass mark (0.2 eV and 25%, with differences under 50% off and 85% right in sign). Trends between faces are barely tested. No measured case had a halogen, a precursor or a large ligand, or was on Mo or a compound.", "In all 26 whole reactions that were checked against tabulated enthalpies (of metal halides, carbonyls and RuO₄), all four methods put the way from the gaseous precursor to the film too far uphill, by a mean 1.6 to 1.9 eV a molecule (47% to 57% of the mean size). Their spread doesn't show this error, and how it's shared among the steps is unknown.", "A random 75 early fragments were searched again, about three times as hard and from another seed. In rev-vdW-DF2 that found a state over 0.1 eV lower (3% of a mean formation energy) in 6 of them, by at most 0.8 eV. The larger ones among them had had about 50 to 65 starts on PET-MAD, where later ones have 112."], "formation_energy_eV": {"reaction": "Al(solid) + 7 CH4(g) + 2 H2O(g) + NH3(g) → Al(N(CH3)2)(acac)* + 11 H2(g)", "rev-vdW-DF2": 3.49, "r²SCAN+rVV10": 4.1, "optB88-vdW": 2.98, "RPBE": 6.71, "range": "3.73 eV, 86% of their mean size (1.12 eV without RPBE)", "signs": "agree"}, "in_rev-vdW-DF2": {"bonded": "Al to 2 Al and 1 Cu; C to 1 Al; O to 1 Al; N to 1 Al", "bonds_to_the_slab_Å": {"Al1–Cu(s)": [2.37], "Al1–Al(s)": [2.81, 2.88], "C6–Al(s)": [2.1], "O7–Al(s)": [1.91], "N20–Al(s)": [2.02]}, "own_bonds_Å": {"C2–C6": 1.53, "Al1–O7": 1.83, "C6–O7": 1.5, "C6–C8": 1.49, "C8–C10": 1.36, "C10–C11": 1.5, "Al1–O15": 1.75, "C10–O15": 1.36, "Al1–N20": 1.96, "C16–N20": 1.48, "N20–C21": 1.49}, "bader_charge_e": -0.95, "bader_charges_e": {"Al1": 2.3, "C2": 0.02, "C6": -0.15, "O7": -1.43, "C8": -0.09, "C10": 0.52, "C11": 0.04, "O15": -1.35, "C16": 0.29, "N20": -1.5, "C21": 0.28}, "work_function_eV": {"clean": 4.58, "with_it": 4.15}, "d_band_centre_of_the_bonded_atoms_when_clean_eV": -3.3, "largest_move_of_a_slab_atom_Å": 0.4, "poses_and_their_eV_above_it_on_the_structures_mesh": [["Al to 2 Al and 1 Cu; C to 1 Al; O to 1 Al; N to 1 Al", 0.0], ["Al to 1 Al and 1 Cu; N to 1 Al", 0.03], ["Al to 2 Al and 1 Cu; C to 1 Al and 1 Cu; O to 1 Al; N to 1 Al", 0.19]], "structure_Å": "Al1 0.00 0.00 1.77; C2 -3.84 -0.07 2.60; H3 -4.29 -0.90 2.02; H4 -3.38 -0.50 3.51; H5 -4.66 0.60 2.91; C6 -2.81 0.69 1.78; O7 -1.76 -0.28 1.35; C8 -2.24 1.84 2.55; H9 -2.91 2.69 2.65; C10 -1.05 1.94 3.21; C11 -0.65 3.16 3.98; H12 -0.40 2.88 5.01; H13 -1.45 3.91 3.99; H14 0.25 3.61 3.53; O15 -0.10 0.96 3.23; C16 -0.09 -2.78 2.67; H17 -1.08 -2.81 2.19; H18 -0.21 -2.53 3.73; H19 0.36 -3.79 2.59; N20 0.77 -1.78 2.00; C21 2.11 -1.75 2.65; H22 2.02 -1.48 3.71; H23 2.60 -2.74 2.58; H24 2.76 -1.01 2.15; Al(s) -1.61 -0.87 -0.46; Cu(s) 0.77 0.49 -0.41; Al(s) 0.96 -1.94 -0.01; Al(s) -3.63 1.47 0.02"}, "run_times": ["a search for a fragment's poses with the learned potential PET-MAD (120 atoms): 1,390 s on 16 vCPUs (AMD EPYC).", "relaxations with a learned potential, and not DFT (120 atoms): 43 s on one shared H100.", "rev-vdW-DF2 relaxation of a slab, 5 runs (96 to 120 atoms): 115 to 778 s each on 16 vCPUs (AMD EPYC, Intel Xeon).", "rev-vdW-DF2 single point on a slab, with a search for lower electronic states, 4 runs (96 to 120 atoms): 40 to 431 s each on 16 vCPUs (AMD EPYC, Intel Xeon).", "r²SCAN+rVV10 single point on a slab, with a search for lower electronic states, 2 runs (96 to 120 atoms): 130 to 136 s each on 16 vCPUs (AMD EPYC, Intel Xeon).", "optB88-vdW single point on a slab, with a search for lower electronic states, 2 runs (96 to 120 atoms): 31 to 67 s each on 16 vCPUs (AMD EPYC, Intel Xeon).", "RPBE single point on a slab, with a search for lower electronic states, 2 runs (96 to 120 atoms): 27 to 29 s each on 16 vCPUs (AMD EPYC).", "rev-vdW-DF2 force constants of an adsorbate by finite differences in the DFT code, 4 runs (120 atoms): 979 to 1,917 s each on 16 vCPUs (AMD EPYC, Intel Xeon)."]}